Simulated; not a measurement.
{"material": "amorphous Ge₄₀Sb₂₆Se₂₀Te₁₄", "family": "selector and phase-change alloys", "design": {"base": "Ge", "second": "Te", "second_percent": 14, "third": "Se", "third_percent": 20, "fourth": "Sb", "fourth_percent": 26}, "nominal_atomic_percent": {"Ge": 40.0, "Sb": 26.0, "Se": 20.0, "Te": 14.0}, "method": "A learned potential (a NEP) cooled 6 melts of about 100 atoms (starting temperature 1200 K) at 0.7 K/ps, under 0.3 GPa, and another, PET-MAD, annealed them. r²SCAN+rVV10 then relaxed each glass's atoms and volume at 0 K. The melts were cooled under a load, which was chosen to bring six trial glasses near their measured densities. So fast a quench leaves more disorder than a real glass has, and the composition may really crystallise or unmix. The cells were relaxed in r²SCAN+rVV10 at one k-point, without spin, first by VASP and then more tightly by our DFT code, which moved a cell's atoms by up to 0.21 Å. The density, the neighbours, the spectrum and HSE06's levels are our DFT code's, of the cells as it left them. The moduli, the formation energy and any dielectric constant are VASP's, of the cells as VASP had left them. A cell counts as relaxed if no force is over 0.15 eV/Å. A learned potential proposes how the ions follow a strain or a field, and directions in which it slides are pinned. That can leave one cell's modulus a fifth too high. The moduli are Voigt's averages, an upper bound. Neighbours are counted within 0.4 Å of the sum of their covalent radii but not across four-membered rings, and their means are over the atoms. The mean bond length averages each kind of bond's median. The formation energy is from the elements' crystals and molecules, whose runs had their own cutoff and k-meshes, with no correction. The electrons' responses are plain r²SCAN's. The spectrum is our DFT code's, of independent electrons on a 2×2×2 mesh, with the empty bands raised by HSE06's shift. Tauc's line is fitted where α is 100,000 to 400,000 per cm. The index is at 1550 nm, from that spectrum alone. The index leaves out the defects' absorption, below the Tauc gap or under 0.25 eV in r²SCAN. A nearly gapless cell's index can be a fifth from the others'. The gap between a cell's HSE06 levels is left out where its gap at Γ in r²SCAN+rVV10 is under 0.25 eV, as such a cell may have a lower state with spin. In plain r²SCAN the mean gap of the cells whose HSE06 gaps are given is 0.51 eV at Γ, but 0.21 eV on the spectrum's mesh, so a gap at Γ can overstate a cell's band gap.", "check_against_measurements": {"summary": "Against measurements on chalcogenide films and glasses, this method's mean error, and its root-mean-square error in a change, were: density 3% low and 4% (32 cases, and 1 with no value); Young's modulus 14% low and 20% (32 cases); index 7% high and 11% (18 cases); dielectric constant κ 4% high and 24% (8 cases, and 2 with no value); Tauc gap 22% low and 29% (27 cases). Over amorphous materials of all sorts, they were 1% high and 2% for 50 bond lengths, and 1% high and 13% for 53 coordination numbers. Between like materials the Tauc gap did no better than predicting no change. There were too few cases to judge dielectric constant κ. No formation energy or thermal conductivity was compared. The check didn't have our DFT code's relaxation, spectra and levels, so the errors with those are untested.", "properties": {"density": {"bar": "met", "least_change_taken_as_resolved": "10%"}, "Young's modulus": {"bar": "missed, with an error in a change of 20%, against a bar of 13% and 44% for predicting no change", "least_change_taken_as_resolved": "22%"}, "refractive index": {"bar": "missed, with an error in a change of 11%, against a bar of 3.5% and 22% for predicting no change", "least_change_taken_as_resolved": "13%"}, "mean bond length": {"bar": "missed, with an error in a change of 2.7% among films, against a bar of 2% and 22% for predicting no change", "least_change_taken_as_resolved": "4%"}, "mean coordination number": {"bar": "missed, with an error in a change of 13% (15% among films), against a bar of 10% and 69% for predicting no change", "least_change_taken_as_resolved": "17%"}}, "failed": {"Tauc gap, between like materials": "an error in a change of 29%, against a bar of 9% and 24% for predicting no change"}}, "density_g_per_cm3": {"mean": 5.419, "standard_error": 0.012, "cells": 6}, "youngs_modulus_gpa": null, "refractive_index": {"mean": 4.669, "standard_error": 0.043, "cells": 6}, "tauc_gap_ev": {"mean": 0.446, "standard_error": 0.062, "cells": 6}, "mean_coordination": {"mean": 3.09, "standard_error": 0.012, "cells": 6}, "mean_bond_length_angstrom": {"mean": 2.626, "standard_error": 0.003, "cells": 6}, "formation_energy_ev_per_atom": {"mean": 0.024, "standard_error": 0.003, "cells": 6}, "reuss_lower_bound_on_youngs_modulus_gpa": null, "neighbours": {"Ge": {"Ge": {"number": 1.367, "median_distance_angstrom": 2.488}, "Sb": {"number": 0.888, "median_distance_angstrom": 2.695}, "Se": {"number": 0.917, "median_distance_angstrom": 2.461}, "Te": {"number": 0.588, "median_distance_angstrom": 2.66}}, "Sb": {"Ge": {"number": 1.365, "median_distance_angstrom": 2.695}, "Sb": {"number": 1.167, "median_distance_angstrom": 2.925}, "Se": {"number": 0.314, "median_distance_angstrom": 2.654}, "Te": {"number": 0.314, "median_distance_angstrom": 2.852}}, "Se": {"Ge": {"number": 1.833, "median_distance_angstrom": 2.461}, "Sb": {"number": 0.408, "median_distance_angstrom": 2.654}}, "Te": {"Ge": {"number": 1.679, "median_distance_angstrom": 2.66}, "Sb": {"number": 0.583, "median_distance_angstrom": 2.852}}}, "spectrum": {"note": "Near and below the gap it includes the defect states that so fast a quench leaves. There one cell's transition can dominate, and so coarse a mesh can exaggerate it. Points that those lowest transitions dominate are left out.", "photon_energy_ev": [0.9, 1.4, 1.9, 2.4, 2.9, 3.4], "epsilon_2": [8.413, 12.059, 14.445, 16.129, 17.004, 16.373]}, "each_cells_hse06_gap_between_levels_at_gamma_ev": [0.731, 0.91, 0.453, 0.667, null, 0.797], "hse06_shift_of_the_spectrum_ev": 0.249, "each_cells_refractive_index": [4.758, 4.484, 4.703, 4.768, 4.696, 4.665], "notes_on_the_results": {"why_null": "Values of youngs_modulus_gpa and reuss_lower_bound_on_youngs_modulus_gpa that aren't known to be sound are left out.", "remarks": ["Cell 1 gave no response to a field. As VASP had left it, its ε∞ was very uneven or far too large, as a level in the gap can make it, and is left out.", "Cell 3 gave no response to a field. As VASP had left it, its gap in r²SCAN is under 0.25 eV, which is too narrow for a finite field.", "Cell 4 gave no response to a field. The electrons didn't reach self-consistency.", "HSE06's highest filled and lowest empty levels at Γ may be a defect's.", "HSE06's shift is how much further apart it puts the six levels on each side of the gap, on average, than r²SCAN does.", "Tauc's line is fitted to the cells' mean r²SCAN spectrum of independent electrons, raised by HSE06's shift, where α is 100,000 to 400,000 cm⁻¹.", "The cells that have a spectrum have a mean density of 5.419 g/cm³.", "These cells' mean spectrum absorbs at the index's wavelength (α is about 70,000 cm⁻¹), so that figure is the real part."]}, "run_times": ["melt and quench on a learned NEP in LAMMPS, and an anneal on PET-MAD-S 1.6, 6 runs (100 atoms): 1,154 to 1,196 s each on 4 vCPUs (AMD EPYC).", "r²SCAN+rVV10 relaxation in our DFT code, 6 runs (100 atoms): 107 to 168 s each on 8 vCPUs (AMD EPYC).", "r²SCAN optical spectrum and HSE06 levels in our DFT code, 6 runs (100 atoms): 106 to 250 s each on 16 vCPUs (AMD EPYC)."]}